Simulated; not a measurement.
{"formula": "ThCuPO", "space_group": "P4/nmm", "property": "relaxed structure and formation energy", "method": {"name": "r²SCAN", "program": "our DFT code", "known_error": "On compounds other than oxides and halides in our tests, it missed measured formation enthalpies by 0.06 eV per atom and volumes by 1.6% on average. Its competing phases and elements may have used any of our builds. Put on one zero, their energies agreed within 0.13 meV per atom in nine of ten, but about one magnetic run in fifty ended in another state."}, "notes": ["A learned potential took the relaxation's first steps, and DFT finished it. No distortion of lower symmetry was looked for, except any that an order of spins or orbitals brings, so the crystal may be unstable against one.", "The values with spin–orbit coupling rest on a further run, with no atom moved. All the others leave it out. In our tests on ThN and ThTe, the coupling raised the formation energy by 0.01 eV per atom in our DFT code, but by 0.06 and 0.03 in VASP.", "The hull is built from a list of measured and predicted phases of these elements, in the same method. Most of those were relaxed by a learned potential and then loosely by DFT, which in a few left the potential's cell as it was.", "In our tests the cohesive energies of 22 transition metals missed by 0.4 eV per atom on average, and a compound carries its elements' errors in proportion.", "In our tests the cohesive energies of Th to Cm missed by up to 1 eV per atom.", "The states at the Fermi level are averaged over about 0.1 eV.", "The formation energy is relative to fcc Th, fcc Cu, black P (measured enthalpies usually start from red P or else from white P, which lies higher) and O₂ molecules.", "Our list of phases has no other structure of this formula, so none was compared.", "Thorium has no stable isotope, so this crystal is radioactive.", "r²SCAN puts Cu's and Ag's filled d levels too high, so such a compound's gap is typically 0.6 to 1.1 eV too narrow, and can close."], "structure": {"origin_choice": 2, "cell": {"a": 3.893, "c": 8.303}, "sites": [["Th", "2c", 0.25, 0.25, 0.3335], ["Cu", "2a", 0.75, 0.25, 0], ["P", "2c", 0.25, 0.25, 0.8319], ["O", "2b", 0.75, 0.25, 0.5]], "relaxed_in": "r²SCAN", "before_relaxation": {"source": "a calculated one from the Materials Project", "space_group": "P4/nmm", "origin_choice": 2, "cell": {"a": 3.911, "c": 8.29}, "sites": [["Th", "2c", 0.25, 0.25, 0.3325], ["Cu", "2a", 0.75, 0.25, 0], ["P", "2c", 0.25, 0.25, 0.8302], ["O", "2b", 0.75, 0.25, 0.5]]}}, "values": {"formation_energy_eV_per_atom": -2.184, "energy_above_hull_meV_per_atom": 0, "cohesive_energy_eV_per_atom": 6.2, "band_gap_eV": 0.0, "states_at_fermi_level_per_eV_per_atom": 0.03, "unenhanced_sommerfeld_coefficient_mJ_per_K2_per_mol_of_atoms": 0.08, "density_g_per_cm3": 9.04, "volume_Å3_per_atom": 15.73, "magnetic_order": "none", "formation_energy_with_spin_orbit_eV_per_atom": -2.181, "band_gap_with_spin_orbit_eV": 0.0, "states_at_fermi_level_with_spin_orbit_per_eV_per_atom": 0.03, "dimensions_of_bonding": 3, "is_polar": false, "nearest_neighbours_Å": {"Th–O": 2.39, "Cu–P": 2.4}, "neighbours": {"Th": "4 O at 2.39 Å, 4 P at 3.08 Å and 4 Cu at 3.38 Å", "Cu": "4 P at 2.40 Å, 4 Cu at 2.75 Å and 4 Th at 3.38 Å [CuP₄ tetrahedron]", "P": "4 Cu at 2.40 Å and 4 Th at 3.08 Å", "O": "4 Th at 2.39 Å"}, "shortest_distances_of_other_pairs_Å": {"Th–Th": 3.89}, "lowest_mixture_of_other_formulas": [{"formula": "ThCu2P2", "space_group": "Pnma", "share_of_atoms": 0.625, "formation_energy_eV_per_atom": -0.903, "structure_is_from": "Alexandria"}, {"formula": "ThO2", "space_group": "Fm-3m", "share_of_atoms": 0.375, "formation_energy_eV_per_atom": -4.194, "structure_is_from": "the Materials Project"}], "energy_above_that_mixture_meV_per_atom": -47}, "notes_on_the_results": {"notes": ["Through its 4 P and 4 O, Th shares faces with 4 Th, edges with 4 Th and 4 Cu, and corners with 4 Th and 8 Cu. Through its 4 P, Cu shares edges with 4 Th and 4 Cu, and corners with 8 Th and 4 Cu (Cu–P–Cu 109°).", "The ThCu₂P₂ in the mixture lies 27 meV per atom below a measured form, which is in space group P-3m1 (COD 8103563).", "The relaxed crystal is itself among the listed phases, one from the Materials Project, and the Materials Project or the COD lists a sample in its space group.", "No lower state came from starting with parallel spins.", "It has no gap, as the valence and conduction bands overlap, by at least 0.30 eV.", "With spin–orbit coupling it has no gap, as the valence and conduction bands overlap by at least 0.15 eV. Without it there is none, as they overlap by at least 0.30 eV. The two overlaps come from different k-points, so a change in them needn't all be the coupling's."]}, "run_times": {"relaxation_and_ground_state": ["Our DFT code, r²SCAN single point, 5 runs (8 atoms): from 8 s (64 k-points, spin-polarised) to 15 s (648 k-points) on 4 vCPUs, summing to 53 s.", "Our DFT code, r²SCAN relaxation (8 atoms, 294 k-points, 5 steps): 13 s on 4 vCPUs (AMD EPYC).", "Our DFT code, r²SCAN single point with band energies, 2 runs (8 atoms, 384 k-points): 13 s (bands at 12 k-points) and 15 s (bands at 178 k-points) on 4 vCPUs.", "Our DFT code, r²SCAN single point with band energies (8 atoms, 384 k-points, bands at 538 k-points): 9 s on 16 vCPUs (AMD EPYC).", "Our DFT code, r²SCAN single point with density of states (8 atoms, 144 k-points, 1,152-point k-mesh for the density of states): 11 s on 4 vCPUs (AMD EPYC).", "Our DFT code, r²SCAN+SOC single point with density of states (8 atoms, 144 k-points, 1,152-point k-mesh for the density of states): 14 s on 16 vCPUs (AMD EPYC).", "Our DFT code, r²SCAN+SOC single point with band energies (8 atoms, 144 k-points, bands at 12 k-points): 20 s on 4 vCPUs (AMD EPYC).", "Together these used 14 vCPU-minutes."]}}